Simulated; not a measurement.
{"formula": "Sc4CoZn", "space_group": "C2/c", "property": "relaxed structure and formation energy", "method": {"name": "r²SCAN", "program": "dft", "known_error": "On magnetic metals in our tests, it missed measured formation enthalpies by 0.08 eV per atom and volumes by 2% on average. Its competing phases and elements may have used any of our builds. Put on one zero, their energies agreed within 0.13 meV per atom in nine of ten, but about one magnetic run in fifty ended in another state."}, "notes": ["A learned potential took the relaxation's first steps, and DFT finished it. No distortion of lower symmetry was looked for, except any that an order of spins or orbitals brings, so the crystal may be unstable against one.", "The hull is built from a list of measured and predicted phases of these elements, in the same method. Most of those were relaxed by a learned potential and then loosely by DFT, which in a few left the potential's cell as it was.", "In our tests the cohesive energies of 22 transition metals missed by 0.4 eV per atom on average, and a compound carries its elements' errors in proportion.", "The states at the Fermi level are averaged over about 0.1 eV.", "A label such as Sc1 counts that element's sites, in the structure's order.", "The formation energy is relative to hcp Sc (ferromagnetic in r²SCAN, unlike the real metal; the moments lower that metal by about 40 meV per Sc atom), ferromagnetic fcc Co (lower in r²SCAN than its usual form) and hcp Zn.", "r²SCAN puts the magnetic metals Cr, Fe and Co too low in energy beside many of their compounds, so one that has been made can seem unstable, most of all where that element is among its competing phases. In our tests, the formation energies of CoSb, Co₂P, Zr₂Co, HfCo₂, FeGe, FeSi and Cr₃Si lay about 0.1 to 0.2 eV per atom above measured ones, but those of Pt's alloys with Cr or Fe (CrPt₃, FePt, FePt₃ and Fe₃Pt) lay about as far below."], "caution": "Some of these results are doubtful; see the notes after them.", "structure": {"cell": {"a": 7.935, "b": 11.408, "c": 5.563, "beta": 105.07}, "sites": [["Sc", "8f", 0.1061, 0.1668, 0.0406], ["Sc", "8f", 0.2089, 0.4191, 0.4012], ["Co", "4e", 0, 0.0022, 0.25], ["Zn", "4e", 0, 0.6302, 0.25]], "relaxed_in": "r²SCAN", "before_relaxation": {"source": "a guess, made by putting other elements into a known structure and scaling its cell", "space_group": "C2/c", "cell": {"a": 8.083, "b": 11.583, "c": 5.518, "beta": 106.98}, "sites": [["Sc", "8f", 0.1048, 0.1644, 0.0488], ["Sc", "8f", 0.2256, 0.4188, 0.3846], ["Co", "4e", 0, 0.0014, 0.25], ["Zn", "4e", 0, 0.6262, 0.25]]}}, "values": {"formation_energy_eV_per_atom": -0.192, "energy_above_hull_meV_per_atom": 59, "cohesive_energy_eV_per_atom": 3.91, "band_gap_eV": 0.0, "states_at_fermi_level_per_eV_per_atom": 0.72, "unenhanced_sommerfeld_coefficient_mJ_per_K2_per_mol_of_atoms": 1.69, "density_g_per_cm3": 4.15, "volume_Å3_per_atom": 20.26, "magnetic_order": "antiferromagnetic", "kind_of_order_is_decided_in_this_method": true, "net_moment_μB_per_formula_unit": 0.0, "dimensions_of_bonding": 3, "is_polar": false, "nearest_neighbours_Å": {"Sc–Co": 2.47, "Sc–Zn": 2.82}, "neighbours": {"Sc1": "2 Co at 2.47 and 2.52 Å (68° apart), 2 Zn at 2.82 and 3.07 Å and 8 Sc at 3.09 to 3.48 Å", "Sc2": "2 Co at 2.75 and 2.82 Å, 3 Zn (2 at 2.92 and 1 at 3.61 Å) and 8 Sc at 3.16 to 3.48 Å", "Co": "8 Sc at 2.47 to 2.82 Å and 2 Co at 2.78 Å", "Zn": "10 Sc (8 at 2.82 to 3.07 and 2 at 3.61 Å)"}, "lowest_mixture_of_other_formulas": [{"formula": "Sc2CoZn", "space_group": "P4/mmm", "share_of_atoms": 0.667, "formation_energy_eV_per_atom": -0.376, "structure_is_from": "Alexandria"}, {"formula": "Sc", "share_of_atoms": 0.333}], "energy_above_that_mixture_meV_per_atom": 59}, "notes_on_the_results": {"notes": ["Another structure of this formula, one from Alexandria in space group F-43m, lies 30 meV per atom below the crystal. That structure has a formation energy of −0.222 eV per atom and 19.4 Å³ per atom, and is listed with 24 atoms in its primitive cell. On its own mesh of k-points, that structure's gap is zero in r²SCAN.", "DFT often gives a metal weak moments that the real one lacks, so this one's may not be real."]}, "run_times": {"relaxation_and_ground_state": ["The learned potential PET-OMat, first guess at the structure, which DFT may not use (12 atoms): 8 s on 4 vCPUs (AMD EPYC).", "r²SCAN single point, 5 runs (12 atoms): from 26 s (192 k-points, light settings) to 59 s (36 k-points, spin-polarised) on 4 vCPUs (Intel Xeon), summing to 3.1 min.", "r²SCAN single point, 14 runs: from 16 s (12 atoms, 441 k-points) to 5.4 min (24 atoms, 300 k-points, spin-polarised) on 16 vCPUs, summing to 19 min.", "r²SCAN relaxation, 2 runs (12 atoms, 200 k-points, spin-polarised, 8 steps): 3.0 to 3.3 min each on 16 vCPUs (Intel Xeon).", "r²SCAN single point with band energies (24 atoms, 300 k-points, bands at 280 k-points, spin-polarised): 7.8 min on 16 vCPUs (Intel Xeon).", "Together these used 9.1 vCPU-hours."]}}